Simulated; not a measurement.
{"formula": "C6H3CsN2O6", "space_group": "P-1", "property": "Seebeck coefficient against doping and temperature", "of": {"carriers": "holes"}, "method": {"name": "Boltzmann equation at a constant relaxation time, on HSE06's bands with spin–orbit coupling, as our own script fitted them to its levels and r²SCAN's", "program": "The DFT code and BoltzTraP2 26.3.1", "known_error": "In our only tests with gaps over 1 eV in r²SCAN, on three oxides and TiCoSb, whose gaps reach 2.2 eV, it fell short of all 14 measured coefficients, typically by a third. Our checks add no k-points between the lines that a note describes, so a value can occasionally be off by several times what they show, above all where many bands cross near an edge, as in a supercell."}, "notes": ["Each mass is that of one parabolic band with as many holes and the same conductivity or Seebeck coefficient.", "While one sign of carrier conducts, the coefficient depends on how the relaxation time changes with energy, and not on its length. The second set of values has scattering in proportion to the density of states, which in doped crystals missed measurements by more, nearly always falling short, and sometimes had the wrong sign.", "The highest power factor is sought among the dopings of 10¹⁷ to 10²¹ per cm³ that give the coefficient the carriers' own sign, and leave the Fermi level within 0.5 eV of the gap.", "Doping only moves the Fermi level in the static crystal's bands, which is crude at 10²¹ per cm³. Phonon drag and polarons are left out, and whether the crystal can be so doped or so heated isn't calculated.", "The remaining notes are on the crystal's structure and ground state.", "The gap in r²SCAN+rVV10 is typically 20 to 30% too narrow, by our tests."], "caution": "Some of these results are doubtful; see the notes after them.", "values": {"net_doping_per_cm3": [1e+18, 1e+19, 1e+20, 1e+21], "seebeck_coefficient_microvolt_per_K": {"300 K": [681, 483, 285, 93], "600 K": [728, 529, 330, 128], "900 K": [753, 555, 356, 155]}, "seebeck_coefficient_with_scattering_by_density_of_states_microvolt_per_K": {"300 K": [651, 453, 257, 79], "600 K": [718, 519, 321, 127], "900 K": [761, 563, 365, 173]}, "seebeck_coefficient_by_axis_microvolt_per_K": {"best conducting": {"300 K": [695, 496, 299, 110], "600 K": [741, 543, 344, 140], "900 K": [761, 562, 363, 160]}, "second": {"300 K": [668, 469, 270, 61], "600 K": [703, 504, 305, 98], "900 K": [735, 537, 338, 140]}, "third": {"300 K": [619, 421, 222, 19], "600 K": [678, 479, 280, 85], "900 K": [732, 533, 336, 153]}}, "conductivity_over_relaxation_time_1e18_per_ohm_m_s": {"300 K": [0.0047, 0.047, 0.46, 3.7], "600 K": [0.0033, 0.033, 0.33, 2.8], "900 K": [0.0026, 0.026, 0.25, 2.2]}, "conductivity_over_relaxation_time_by_axis_1e18_per_ohm_m_s": {"best conducting": {"300 K": [0.0085, 0.085, 0.84, 7.6], "600 K": [0.0068, 0.068, 0.67, 6.0], "900 K": [0.0055, 0.055, 0.54, 4.9]}, "second": {"300 K": [0.0047, 0.047, 0.46, 3.3], "600 K": [0.0028, 0.028, 0.28, 2.0], "900 K": [0.002, 0.02, 0.19, 1.5]}, "third": {"300 K": [0.00086, 0.0086, 0.079, 0.35], "600 K": [0.00038, 0.0038, 0.036, 0.22], "900 K": [0.00025, 0.0025, 0.024, 0.18]}}, "fermi_level_below_the_valence_band_top_eV": {"300 K": [-0.15, -0.09, -0.03, 0.06], "600 K": [-0.35, -0.23, -0.11, 0.03], "900 K": [-0.56, -0.38, -0.2, 0.0]}, "conductivity_mass_in_electron_masses": {"300 K": [6.0, 6.0, 6.1, 7.5], "600 K": [8.4, 8.5, 8.6, 10], "900 K": [11, 11, 11, 13]}, "seebeck_mass_in_electron_masses": {"300 K": [4.3, 4.3, 4.2, 3.3], "600 K": [3.1, 3.1, 3.0, 2.4], "900 K": [2.5, 2.5, 2.5, 2.1]}, "highest_power_factor_over_relaxation_time_1e10_W_per_m_K2_s": {"300 K": 4.9, "600 K": 5.5, "900 K": 5.6}, "doping_at_that_power_factor_per_cm3": {"300 K": 3e+20, "600 K": 5e+20, "900 K": 6e+20}, "seebeck_coefficient_at_that_power_factor_microvolt_per_K": {"300 K": 181, "600 K": 193, "900 K": 196}, "gap_of_these_bands_eV": 2.31}, "structure": {"cell": {"a": 6.763, "b": 7.523, "c": 9.287, "alpha": 92, "beta": 112.87, "gamma": 106.3}, "sites": [["Cs", "2i", 0.2164, 0.1225, 0.4013], ["C", "2i", 0.2116, 0.3797, 0.7914], ["C", "2i", 0.2149, 0.3481, 0.9434], ["C", "2i", 0.2427, 0.5756, 0.7654], ["C", "2i", 0.2527, 0.4861, 0.0599], ["C", "2i", 0.2708, 0.7133, 0.88], ["C", "2i", 0.2783, 0.6741, 0.0265], ["O", "2i", 0.1864, 0.2478, 0.6937], ["O", "2i", 0.2623, 0.4429, 0.2003], ["O", "2i", 0.2646, 0.8011, 0.6063], ["O", "2i", 0.2621, 0.5274, 0.525], ["O", "2i", 0.3039, 0.9762, 0.1009], ["O", "2i", 0.3341, 0.7899, 0.2756], ["N", "2i", 0.2554, 0.6367, 0.6243], ["N", "2i", 0.308, 0.8206, 0.1378], ["H", "2i", 0.1955, 0.2062, 0.9685], ["H", "2i", 0.2925, 0.5614, 0.2674], ["H", "2i", 0.2961, 0.8563, 0.8583]], "relaxed_in": "r²SCAN+rVV10", "starting_structure": "a measured one from the Crystallography Open Database"}, "ground_state": {"method": "r²SCAN+rVV10", "program": "dft", "energy_above_hull_meV_per_atom": 514, "magnetic_order": "none"}, "notes_on_the_results": {"notes": ["The holes are so heavy that they may hop rather than move in bands, which the calculation assumes.", "The bands are r²SCAN's, corrected by a fit to HSE06's own levels at 49 k-points. Near the edges the fit misses a point that is left out of it by about 20 meV, on average.", "The bands have a gap of 2.31 eV.", "Within 0.3 eV of their top, the valence bands have maxima at the zone-boundary point k = (−0.5, 0.5, 0.5) (one valley). Here k is in the reciprocal axes of the conventional cell. Valleys with a barrier of under 15 meV between them count as one. Where two bands cross, the interpolation can make the crossing look like a valley.", "The sums count the calculated bands' states within 1.2 eV of the band edges, with BoltzTraP2's limit on the Fermi function's argument (fd._FD_XMAX) set to 60. For the second set, our script finds the mean squared velocity at each energy in bins of 0.005 meV, on up to eight randomly shifted k-meshes.", "BoltzTraP2 interpolated the bands from 1,090 k-points that symmetry leaves distinct, and misses further points near the edges by about 2 meV. The crystal's lattice planes lie up to 8.4 Å apart, so each k-point near a band edge was put on a line of 16 across the zone, at right angles to those planes. As a check, the sums were repeated with lines of half as many, and with a Fourier series that is smoother from one line to the next, each time with other random shifts. That changes the given tables of Seebeck coefficients and conductivities by 1% or less, with a coefficient's size taken as at least 86 μV/K and at most 500.", "The values without an axis are for grains of all orientations side by side. In so low a symmetry the axes are the conductivity's principal ones, which are found anew at each doping and temperature. It can conduct under 5% as well along the third as it does at best, so the coefficient there is of little use.", "The remaining notes are on the crystal's structure and ground state.", "Its volume ends 6% smaller than in the measured structure from which it began."]}, "run_times": {"this_property": ["r²SCAN single point, 2 runs (36 atoms): 8 s (24 k-points) and 17 s (100 k-points) on 16 vCPUs (AMD EPYC).", "r²SCAN single point with band energies, 2 runs (36 atoms, 24 k-points): 15 s (bands at 44 k-points) and 18 s (bands at 94 k-points) on 16 vCPUs (AMD EPYC).", "r²SCAN+SOC single point with band energies, 5 runs (36 atoms, 24 k-points): from 14 s (bands at 7 k-points) to 39 s (bands at 61 k-points) on 16 vCPUs (AMD EPYC), summing to 2.2 min.", "Gaussian-process model of a hybrid's correction to the bands, 4 runs: 1 to 2 s each on 4 vCPUs, summing to 5 s.", "HSE06+SOC single point with band energies, 4 runs (36 atoms, 12 k-points, light settings): from 64 s (bands at 9 k-points) to 2.3 min (bands at 12 k-points) on 32 vCPUs, summing to 6.1 min.", "r²SCAN+SOC single point with band energies, 11 runs (36 atoms, 24 k-points): from 61 s to 5.1 min (both of those: bands at 88 k-points) on 16 vCPUs (Intel Xeon), summing to 26 min.", "BoltzTraP2, band interpolation and Boltzmann transport, 3 runs (36 atoms, 10 bands): from 11 s (546 irreducible k-points) to 21 s (1,090 irreducible k-points) on 4 vCPUs (Intel Xeon), summing to 45 s.", "BoltzTraP2, band interpolation and search for valleys (36 atoms, 10 bands, 132 irreducible k-points): 2 s on 4 vCPUs (Intel Xeon).", "Together these used 11 vCPU-hours."]}}